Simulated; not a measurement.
{"formula": "Tl2CoMnCl6", "space_group": "P-1", "property": "electric field gradients and quadrupole couplings", "method": {"name": "r²SCAN+U (U = 2.3 eV on Co and 1.7 eV on Mn)", "program": "dft", "known_error": "In our tests on 74 crystals, none a known magnet or with a U, 83 quadrupole couplings lay typically 10% from the measured ones, but small ones can be far off, and in four salts with nearly degenerate d orbitals Fe's Mössbauer splittings were mostly 1.6 to 3 times too large."}, "notes": ["The gradients are for atoms at rest. Vzz is the tensor's principal value of largest size. A coupling is the size of eQVzz/h, for the isotope's tabulated quadrupole moment Q (Stone, IAEA, INDC(NDS)-0833, 2021). A site's number counts its element's sites in the structure's order.", "Spin–orbit coupling is left out, which can move the gradients at and beside Tl. In our tests it moved some heavy elements' by next to nothing, and Bi's in Bi₂Se₃ by over half.", "We haven't compared a gradient at Tl with measurement, so the known error doesn't cover it.", "The gradients are those of the magnetic state, whose order, uneven filling of the orbitals or slight distortion can give a site a gradient or an asymmetry that the structure's symmetry forbids. Where it makes a site's atoms differ, the largest is given. An NQR line leaves out the hyperfine field of that order, which would split it.", "The remaining notes are on the crystal's structure and ground state.", "In our tests on five chlorides and bromides, the gap in r²SCAN with a U was up to 1.5 eV too narrow.", "r²SCAN+U can choose the wrong magnetic order, or give one to a crystal that really has none."], "caution": "The crystal's structure or ground state is in some doubt; see the notes after the results.", "structure": {"cell": {"a": 6.964, "b": 6.993, "c": 7.003, "alpha": 119.92, "beta": 119.38, "gamma": 90.03}, "sites": [["Tl", "2i", 0.2499, 0.7481, 0.5], ["Co", "1a", 0, 0, 0], ["Mn", "1e", 0.5, 0.5, 0], ["Cl", "2i", 0.2103, 0.269, 0.9865], ["Cl", "2i", 0.2479, 0.2617, 0.4933], ["Cl", "2i", 0.2822, 0.7891, 0.0149]], "relaxed_in": "r²SCAN+U (U = 2.3 eV on Co and 1.7 eV on Mn)", "starting_structure": "a calculated one from the Alexandria database"}, "values": {"sites": {"Tl": {"Vzz_1e21_V_per_m2": -2.19, "asymmetry": 0.38}, "Co": {"Vzz_1e21_V_per_m2": 7.82, "asymmetry": 0.02, "isotope": "59Co", "quadrupole_coupling_size_MHz": 79.4, "highest_NQR_line_MHz": 17.0}, "Mn": {"Vzz_1e21_V_per_m2": 0.38, "asymmetry": 0.05, "isotope": "55Mn", "quadrupole_coupling_size_MHz": 3.01, "highest_NQR_line_MHz": 0.902}, "Cl1": {"Vzz_1e21_V_per_m2": 10.6, "asymmetry": 0.05, "Vzz_axis": "along its bonds to Co and Mn", "isotope": "35Cl", "quadrupole_coupling_size_MHz": 21.0, "highest_NQR_line_MHz": 10.5}, "Cl2": {"Vzz_1e21_V_per_m2": 10.5, "asymmetry": 0.06, "Vzz_axis": "along its bonds to Co and Mn", "isotope": "35Cl", "quadrupole_coupling_size_MHz": 20.8, "highest_NQR_line_MHz": 10.4}, "Cl3": {"Vzz_1e21_V_per_m2": 10.6, "asymmetry": 0.06, "Vzz_axis": "along its bonds to Co and Mn", "isotope": "35Cl", "quadrupole_coupling_size_MHz": 21.0, "highest_NQR_line_MHz": 10.5}}}, "ground_state": {"method": "r²SCAN+U", "program": "dft", "energy_above_hull_meV_per_atom": 16, "magnetic_order": "ferrimagnetic"}, "notes_on_the_results": {"notes": ["By Löwdin's projections, Cl1's p orbital along the axis of Vzz holds 1.79 electrons, and the two across it 1.89 each on average; Cl2's p orbital along the axis of Vzz holds 1.80 electrons, and the two across it 1.89 each on average; Cl3's p orbital along the axis of Vzz holds 1.79 electrons, and the two across it 1.89 each on average. These counts move charge from anions to cations, so they compare only between sites with like neighbours, and to about 0.03 electron. In our tests an imbalance of under 0.2 electron followed the gradient poorly.", "The remaining notes are on the crystal's structure and ground state.", "The electrons with a U may settle in several states, and this is the lowest that a search found in this cell."]}, "run_times": {"this_property": ["r²SCAN+U single point with electric field gradients (10 atoms, 210 k-points, spin-polarised): 77 s on 16 vCPUs (Intel Xeon).", "r²SCAN+U single point (10 atoms, 210 k-points, spin-polarised): 69 s on 16 vCPUs (Intel Xeon).", "Together these used 39 vCPU-minutes."]}}